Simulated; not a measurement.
{"formula": "CrOF", "space_group": "P2_1/c", "property": "band gap and magnetic moments under pressure", "method": {"name": "r²SCAN+U (U = 1 eV on Cr), from cells of slightly less and more volume with the shape and atoms relaxed, at 0 K", "program": "dft", "known_error": "In our tests of r²SCAN on nine mostly stiff crystals without moments, the gap's dE/d ln V was on average 1.0 eV from the measured one and its dE/dP 7 meV per GPa, though a soft crystal's error per GPa can be many times that, and those tests say nothing of a magnet's slopes."}, "notes": ["The remaining notes are on the crystal's structure and ground state.", "In our tests on oxides, the gap in r²SCAN with a U missed measured ones by 0.5 eV on average, and was about as often too wide as too narrow.", "r²SCAN+U can choose the wrong magnetic order, or give one to a crystal that really has none."], "values": {"gap_slope_with_pressure_meV_per_GPa": 12.2, "gap_slope_with_log_volume_eV": -1.98, "least_direct_gap_slope_with_log_volume_eV": -2.0, "log_moment_slope_with_log_volume": 0.16, "hydrostatic_bulk_modulus_GPa": 163}, "structure": {"cell": {"a": 5.02, "b": 4.498, "c": 5.529, "beta": 91.33}, "sites": [["Cr", "4e", 0.2259, 0.0157, 0.3535], ["O", "4e", 0.0826, 0.2238, 0.6172], ["F", "4e", 0.4199, 0.7439, 0.1125]], "relaxed_in": "r²SCAN+U (U = 1 eV on Cr)", "starting_structure": "a calculated one from the Materials Project"}, "ground_state": {"method": "r²SCAN+U", "program": "dft", "energy_above_hull_meV_per_atom": 69, "band_gap_eV": 2.44, "magnetic_order": "antiferromagnetic"}, "notes_on_the_results": {"notes": ["With 2% less and more volume (steps of 0.02 in ln V), and the shape and atoms relaxed, in the same magnetic order, the pressure changes by +3.40 and −3.11 GPa, which is a bulk modulus of 163 GPa. Each 1% of volume changes a by 0.31%, b by 0.45% and c by 0.24%, and the angles too.", "The r²SCAN+U gap changes by +40 meV when squeezed and by −40 meV when stretched, so dE/d ln V is −1.98 eV and dE/dP is 12.2 meV per GPa.", "The least direct gap changes by +40 meV when squeezed and by −40 meV when stretched, so its dE/d ln V is −2.00 eV and its dE/dP is 12.3 meV per GPa.", "The integral of the spin density's size, which is 1.00 μB per atom, changes by −0.32% when squeezed and by +0.32% when stretched, so d ln m/d ln V is 0.16.", "The remaining notes are on the crystal's structure and ground state.", "Another structure of this formula, one from the Materials Project in space group Pmmn, lies 34 meV per atom below the crystal."]}, "run_times": {"this_property": ["r²SCAN+U relaxation in a fixed cell, 7 runs (12 atoms, 300 k-points, spin-polarised): from 22 s (1 step) to 59 s (4 steps) on 16 vCPUs (Intel Xeon), summing to 5.2 min.", "r²SCAN+U single point with band energies, 3 runs (12 atoms, 300 k-points, spin-polarised): from 23 s (bands at 89 k-points) to 31 s (bands at 77 k-points) on 16 vCPUs (Intel Xeon), summing to 78 s.", "Together these used 1.7 vCPU-hours."]}}